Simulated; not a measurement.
{"formula": "ZnAlF5·2H2O", "space_group": "Imma", "property": "band gap under pressure", "method": {"name": "r²SCAN, from cells of slightly less and more volume with the shape and atoms relaxed, at 0 K", "program": "dft", "known_error": "In our tests of r²SCAN on nine mostly stiff crystals without moments, the gap's dE/d ln V was on average 1.0 eV from the measured one and its dE/dP 7 meV per GPa, though a soft crystal's error per GPa can be many times that."}, "notes": ["The remaining notes are on the crystal's structure and ground state.", "The gap in r²SCAN is typically 20 to 30% too narrow, by our tests."], "values": {"gap_slope_with_pressure_meV_per_GPa": 28.6, "gap_slope_with_log_volume_eV": -2.06, "least_direct_gap_slope_with_log_volume_eV": -3.04, "hydrostatic_bulk_modulus_GPa": 71.9}, "structure": {"cell": {"a": 7.183, "b": 10.399, "c": 6.44}, "sites": [["Zn", "4a", 0, 0, 0], ["Al", "4c", 0.25, 0.25, 0.25], ["O", "8h", 0, 0.0687, 0.7067], ["H", "16j", 0.1082, 0.0905, 0.6231], ["F", "4e", 0, 0.25, 0.3131], ["F", "16j", 0.2131, 0.1277, 0.0571]], "relaxed_in": "r²SCAN", "starting_structure": "a calculated one from the Materials Project"}, "ground_state": {"method": "r²SCAN", "program": "dft", "energy_above_hull_meV_per_atom": 0, "band_gap_eV": 6.13, "magnetic_order": "none"}, "notes_on_the_results": {"notes": ["With 2% less and more volume (steps of 0.02 in ln V), and the shape and atoms relaxed, the pressure changes by +1.51 and −1.37 GPa, which is a bulk modulus of 71.9 GPa. Each 1% of volume changes a by 0.13%, b by 0.33% and c by 0.54%.", "The r²SCAN gap changes by +42 meV when squeezed and by −41 meV when stretched, so dE/d ln V is −2.06 eV and dE/dP is 28.6 meV per GPa.", "The least direct gap changes by +62 meV when squeezed and by −59 meV when stretched, so its dE/d ln V is −3.04 eV and its dE/dP is 42.3 meV per GPa."]}, "run_times": {"this_property": ["r²SCAN relaxation in a fixed cell, 6 runs (26 atoms, 192 k-points): from 13 s (3 steps) to 35 s (6 steps) on 16 vCPUs (AMD EPYC), summing to 2.0 min.", "r²SCAN single point with band energies, 3 runs (26 atoms, 48 k-points, bands at 38 k-points): 6 to 8 s each on 16 vCPUs (AMD EPYC), summing to 21 s.", "Together these used 38 vCPU-minutes."]}}